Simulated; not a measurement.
{"series": "Core levels after adsorption of the hydrides of Ge, As, Se and Br on bare Ru(0001)", "what_changes": "the element", "about": "These values are gathered from the members' own records, and the series may have further members that aren't given here. A pair of members is compared in the methods that have both. The methods disagree on it if two put it in opposite orders, each by more than any stated margin, and it's otherwise too close to tell if one is within that margin. Signs are counted likewise. A percentage is null where the mean size is within the margin. Agreement between methods doesn't show that they're right.", "quantities": [{"quantity": "shift of the named atom's line from the free molecule's, in eV", "methods_and_checks": ["Plane-wave PAW DFT in VASP 6.6.1, as the difference of total energies with and without a core hole, corrected on a surface for the hole's periodic images. Each functional takes the same structure, which r²SCAN+rVV10 in our DFT code relaxed, mostly from a learned potential's proposal. Each element's binding energies are tied to one measured line, so the functionals' agreement on their size shows little, and it's their changes between members that test them. The runs have a frozen core, and on our test molecules r²SCAN's 2p shifts of Al, Si, P and S were on average 6 to 7% larger than all-electron PySCF's, by up to 0.6 eV, and some metals' were off by as large a share or more. A small shift whose initial- and final-state parts nearly cancel can be off by a larger one. A member with unlike atoms of an element gives the sort that its note names. Unless the quantity names an element, that atom can be of another element from one member to the next, as the one that binds comes first. Outside metals each face has its own zero, its vacuum level, so a change of binding energy between faces includes that of their potentials, and spectra wouldn't show it as it stands. Members can differ in their site and coverage, and their own records have the known errors."], "members": [{"member": "AsH3", "note": "3d5/2 of As in AsH3, bonded to 3 H, and to Ru of the surface; counted from free AsH3's As bonded to 3 H; its sort is unchecked against measurements", "r²SCAN": -1.43, "RPBE": -1.62, "PBEsol": -1.39}, {"member": "H2Se", "note": "3d5/2 of Se in H2Se, bonded to 2 H, and to Ru of the surface; counted from free H2Se's Se bonded to 2 H; its sort is unchecked against measurements", "r²SCAN": -1.32, "RPBE": -1.53, "PBEsol": -1.3}, {"member": "HBr", "note": "3d5/2 of Br in HBr, bonded to H, and to Ru of the surface; counted from free HBr's Br bonded to H", "r²SCAN": -1.67, "RPBE": -1.89, "PBEsol": -1.65}], "agreement": {"margin": 0.1, "all methods": {"on_each_member's_sign": {"agree": 3, "disagree": 0}, "on_each_pair's_order": {"agree": 2, "disagree": 0, "too_close_to_tell": 1}}, "RPBE against r²SCAN": {"on_each_member's_sign": {"agree": 3, "disagree": 0}, "on_each_pair's_order": {"agree": 2, "disagree": 0, "too_close_to_tell": 1}, "mean_difference": -0.207, "mean_absolute_difference_as_percent_of_the_mean_size": 14.0, "mean_absolute_difference_in_changes_between_members_as_percent_of_their_mean_size": 8.6}, "PBEsol against r²SCAN": {"on_each_member's_sign": {"agree": 3, "disagree": 0}, "on_each_pair's_order": {"agree": 2, "disagree": 0, "too_close_to_tell": 1}, "mean_difference": 0.0267, "mean_absolute_difference_as_percent_of_the_mean_size": 1.8, "mean_absolute_difference_in_changes_between_members_as_percent_of_their_mean_size": 5.7}}}, {"quantity": "shift from the substrate's own line, of a surface atom that the species has changed, in eV", "methods_and_checks": ["Plane-wave PAW DFT in VASP 6.6.1, as the difference of total energies with and without a core hole, corrected on a surface for the hole's periodic images. Each functional takes the same structure, which r²SCAN+rVV10 in our DFT code relaxed, mostly from a learned potential's proposal. Each element's binding energies are tied to one measured line, so the functionals' agreement on their size shows little, and it's their changes between members that test them. The runs have a frozen core, and on our test molecules r²SCAN's 2p shifts of Al, Si, P and S were on average 6 to 7% larger than all-electron PySCF's, by up to 0.6 eV, and some metals' were off by as large a share or more. A small shift whose initial- and final-state parts nearly cancel can be off by a larger one. A member with unlike atoms of an element gives the sort that its note names. Unless the quantity names an element, that atom can be of another element from one member to the next, as the one that binds comes first. Outside metals each face has its own zero, its vacuum level, so a change of binding energy between faces includes that of their potentials, and spectra wouldn't show it as it stands. Members can differ in their site and coverage, and their own records have the known errors."], "members": [{"member": "AsH3", "note": "3d5/2 of surface Ru bonded to 9 Ru, and to As of the species; its sort is unchecked against measurements", "r²SCAN": -0.27, "RPBE": -0.26, "PBEsol": -0.26}, {"member": "H2Se", "note": "3d5/2 of surface Ru bonded to 9 Ru, and to Se of the species; its sort is unchecked against measurements", "r²SCAN": -0.28, "RPBE": -0.27, "PBEsol": -0.25}, {"member": "HBr", "note": "3d5/2 of surface Ru bonded to 9 Ru, and to Br of the species", "r²SCAN": -0.29, "RPBE": -0.28, "PBEsol": -0.25}], "agreement": {"margin": 0.1, "all methods": {"on_each_member's_sign": {"agree": 3, "disagree": 0}, "on_each_pair's_order": {"agree": 0, "disagree": 0, "too_close_to_tell": 3}}, "RPBE against r²SCAN": {"on_each_member's_sign": {"agree": 3, "disagree": 0}, "on_each_pair's_order": {"agree": 0, "disagree": 0, "too_close_to_tell": 3}, "mean_difference": 0.01, "mean_absolute_difference_as_percent_of_the_mean_size": 3.6, "mean_absolute_difference_in_changes_between_members_as_percent_of_their_mean_size": null}, "PBEsol against r²SCAN": {"on_each_member's_sign": {"agree": 3, "disagree": 0}, "on_each_pair's_order": {"agree": 0, "disagree": 0, "too_close_to_tell": 3}, "mean_difference": 0.0267, "mean_absolute_difference_as_percent_of_the_mean_size": 9.5, "mean_absolute_difference_in_changes_between_members_as_percent_of_their_mean_size": null}}}]}